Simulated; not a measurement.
{"formula": "InGaS3", "space_group": "Cmc2_1", "property": "second-order optical susceptibility", "method": {"name": "r²SCAN perturbation theory to third order, for the electrons at low frequency with the ions held, on the structure from r²SCAN+rVV10", "program": "The DFT code, with our own scripts for the figures over directions", "known_error": "In our tests on 17 crystals with gaps over 1.5 eV in r²SCAN, a main entry was typically 15% from the one measured with infrared light and at worst 3 times it, in NaNO₂, and small entries were far rougher."}, "notes": ["The response has local fields but no excitons, and keeps r²SCAN's own gap, which is about 2.3 eV on its k-mesh, though a mesh can miss the band edges.", "d is half of χ⁽²⁾, in Voigt's notation with x, y and z along a, b and c. Symmetry, and Kleinman's at low frequency, gives the entries that aren't listed, and all change sign in the inverted crystal.", "A powder's d is Kurtz and Perry's root mean square over orientations, which ignores phase matching. The largest d is a size, without its sign.", "The remaining notes are on the crystal's structure and ground state.", "The gap in r²SCAN+rVV10 is typically 20 to 30% too narrow, by our tests."], "structure": {"cell": {"a": 3.763, "b": 19.235, "c": 6.157}, "sites": [["In", "4a", 0, 0.1667, 0], ["Ga", "4a", 0, 0.3856, 0.0555], ["S", "4a", 0, 0.0646, 0.7064], ["S", "4a", 0, 0.2797, 0.2402], ["S", "4a", 0, 0.3969, 0.6948]], "relaxed_in": "r²SCAN+rVV10", "starting_structure": "a calculated one from the Materials Project"}, "values": {"powder_d_pm_per_V": 5.32, "largest_d_with_pump_and_harmonic_polarised_alike_pm_per_V": 6.46, "light_polarised_for_that_d": "at θ = 59° from z and φ = 90° from x", "d_pm_per_V": {"d32": 6.32, "d33": -5.24, "d31": 4.9}, "refractive_indices_for_light_polarised": {"along a": 2.517, "along b": 2.246, "along c": 2.541}, "miller_ratio_pm_per_V": 0.044}, "ground_state": {"method": "r²SCAN+rVV10", "program": "dft", "energy_above_hull_meV_per_atom": 0, "magnetic_order": "none"}, "notes_on_the_results": {"notes": ["Miller's ratio is the powder's d over the cube of the mean linear susceptibility. The run bounds its own numerical error at 0.03 pm/V in an entry of d."]}, "run_times": {"this_property": ["r²SCAN DFPT Raman tensors and χ⁽²⁾ with their ground state (10 atoms, 48 k-points, 162-point k-mesh for the density and further k-points of its own for the field's response): 2.6 min on 16 vCPUs (AMD EPYC)."]}}